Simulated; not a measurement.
{"fragment": "CH3CH2CH2", "formula": "C3H7", "face": "TiN(100)", "about": "Part of a network of reactions for the thermal atomic layer deposition of TiN on itself. The slab was cut from the crystal at rev-vdW-DF2's lattice (a = 4.230 Å), and is 6.4 Å thick, with its lowest 50% of atoms held and N and Ti outermost. In rev-vdW-DF2 it had the lowest surface energy of 6 endings with the film's own formula, of 6 low-index faces that aren't polar, each in its smallest cell. In rev-vdW-DF2's tests of this slab with Cl, CO and an adatom, a finer k-mesh than the energies' moved an energy of adsorption by up to 0.03 eV (1.4%), a wider cell (where the site was the same) by 0.010 eV (0.5%), and more held layers by 0.12 eV (6.2%), where the percentages are of those energies' mean size. Its low work function can bring the program's warning of density in the vacuum, but 7.5 Å more vacuum moved the energies of NH₃, NH₂ and Br by under 0.001 eV (0.1% of their binding). Vibrations are taken on a rigid slab, so by the reduced mass the stretch of a bond to one of its N, other than H's, can be a quarter or more too low.", "method": "Plane-wave PAW DFT. rev-vdW-DF2 made the structures and vibrations, from starts that learned potentials proposed, and r²SCAN+rVV10, optB88-vdW and RPBE are single points on those structures. optB88-vdW is close kin to rev-vdW-DF2, so their agreement shows little, and RPBE has no dispersion, so it binds large fragments too weakly. A star marks what is adsorbed. Each fragment is alone in its cell on a clean face, where a film that grows is crowded and rough. Energies are electronic, with no zero-point energy unless they say so. The slab is Ti48N48, with its lowest 48 atoms held, in a cell of 1.07 nm² by 25 Å, with a dipole correction. Its k-mesh is 2×2 shifted for structures and 3×3 for energies, which are extrapolated from a Gaussian smearing of 0.2 eV. Each energy had a search for lower electronic states. rev-vdW-DF2's also tested for a magnet, and the other methods have spin only where it found one. Free molecules and solids were relaxed in rev-vdW-DF2 too, in cells and meshes of their own, and each method has one cutoff for them and the slab. Atoms count as bonded within 1.22 times the sum of their covalent radii plus 0.1 Å, and hollows of different stacking aren't told apart. Wavenumbers are with the slab held still, so by the reduced mass the stretch of a bond to one of its atoms is too low, by up to about half where that atom is much the lighter.", "search": "The learned potential PET-MAD relaxed 112 starts, which were made by docking it at random sites. It then tried 64 changes to the lowest. Another learned potential relaxed 144 more starts. DFT relaxed 5 of the proposed structures.", "known_errors": ["Against 9 binding energies of H, O and small molecules on Ru, Rh and Ir, derived from measurements, the mean absolute error was 0.33 eV (29% of the mean size) in rev-vdW-DF2, 0.49 (43%) in r²SCAN+rVV10, 0.33 (29%) in optB88-vdW and 0.29 (25%) in RPBE. In rev-vdW-DF2, all of them were too strong. RPBE's error is mostly that of NH₃ and two alkanes, which it binds too weakly or not at all. In rev-vdW-DF2, 7 differences between them of over 0.2 eV (0.61 on average) were 25% off, and 100% had the right sign. So rev-vdW-DF2 missed our pass mark (0.2 eV and 25%, with differences under 50% off and 85% right in sign). Trends between faces are barely tested. No measured case had a halogen, a precursor or a large ligand, or was on Mo or a compound.", "A random 75 early fragments were searched again, about three times as hard and from another seed. In rev-vdW-DF2 that found a state over 0.1 eV lower (3% of a mean formation energy) in 6 of them, by at most 0.8 eV. The larger ones among them had had about 50 to 65 starts on PET-MAD, where later ones have 112."], "formation_energy_eV": {"reaction": "3 CH4(g) → CH3CH2CH2* + 2.5 H2(g)", "rev-vdW-DF2": 1.83, "r²SCAN+rVV10": 1.83, "optB88-vdW": 1.69, "RPBE": 2.76, "range": "1.07 eV, 53% of their mean size (0.14 eV without RPBE)", "signs": "agree"}, "in_rev-vdW-DF2": {"bonded": "C to 1 Ti", "bonds_to_the_slab_Å": {"C1–Ti(s)": [2.2]}, "own_bonds_Å": {"C1–C4": 1.53, "C4–C7": 1.53}, "bader_charge_e": -0.53, "bader_charges_e": {"C1": -0.34, "C4": 0.07, "C7": 0.03}, "work_function_eV": {"clean": 3.17, "with_it": 3.47}, "d_band_centre_of_the_bonded_atoms_when_clean_eV": 0.79, "largest_move_of_a_slab_atom_Å": 0.25, "wavenumbers_cm-1": "54 76 100 123 195 282 358 393 538 741 860 928 939 1048 1093 1165 1244 1300 1322 1373 1414 1428 1446 2852 2865 2871 2889 2908 2959 2997", "structure_Å": "C1 0.00 0.00 2.30; H2 -0.57 -0.91 2.57; H3 -0.65 0.86 2.56; C4 1.27 0.05 3.15; H5 1.86 0.95 2.90; H6 1.01 0.16 4.22; C7 2.17 -1.18 3.02; H8 1.58 -2.11 3.04; H9 2.92 -1.23 3.82; H10 2.76 -1.16 2.08; Ti(s) 0.07 0.05 0.10"}, "run_times": ["a search for a fragment's poses with the learned potential PET-MAD (106 atoms): 403 s on 16 vCPUs (Intel Xeon).", "relaxations with a learned potential, and not DFT (106 atoms): 20 s on one shared H100.", "rev-vdW-DF2 relaxation of a slab, 6 runs (96 to 106 atoms): 72 to 493 s each on 16 vCPUs (AMD EPYC, Intel Xeon).", "rev-vdW-DF2 single point on a slab, with a search for lower electronic states, 3 runs (96 to 106 atoms): 53 to 428 s each on 16 vCPUs (AMD EPYC, Intel Xeon).", "r²SCAN+rVV10 single point on a slab, with a search for lower electronic states, 2 runs (96 to 106 atoms): 141 to 398 s each on 16 vCPUs (AMD EPYC, Intel Xeon).", "optB88-vdW single point on a slab, with a search for lower electronic states, 2 runs (96 to 106 atoms): 53 to 57 s each on 16 vCPUs (AMD EPYC).", "RPBE single point on a slab, with a search for lower electronic states, 2 runs (96 to 106 atoms): 55 to 125 s each on 16 vCPUs (AMD EPYC, Intel Xeon).", "rev-vdW-DF2 force constants of an adsorbate by finite differences in the DFT code, 2 runs (106 atoms): 952 to 1,328 s each on 16 vCPUs (Intel Xeon)."]}